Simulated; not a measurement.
{"formula": "Sr2MgBiSb", "space_group": "Cmc2_1", "property": "phonon spectrum", "method": {"name": "harmonic phonons by finite displacements in r²SCAN+rVV10", "program": "The DFT code for the forces and phonopy 4.13 for the interpolation, with our own scripts for the force constants and sums", "known_error": "In our tests of r²SCAN on insulators without moments, the highest optical frequency at Γ, without any longitudinal shift, was typically 1.3% from the measured one (91 crystals) and the entropy at 298 K 1.2% (62), with nine in ten within about 6 and 4%, but one soft polar mode was 30% too low."}, "notes": ["The force constants are from frozen waves at 6 distinct wavevectors, on a superlattice that is at least 9 Å across.", "The LO–TO splitting is from Born charges and ε∞ found by perturbation theory with r²SCAN.", "The optical frequencies at Γ are without the shift of the longitudinal modes.", "On a superlattice under 10 Å across the displacements may be off by 5% or more, since it has few of the long waves on which they rest.", "The sums over the modes are given whether or not the crystal survives to each temperature, and leave out anharmonicity and thermal expansion.", "An instability between the calculated wavevectors could be missed, as could a weak one to a uniform strain.", "The Debye temperature is that of a Debye spectrum with the same mean frequency, and can lie far from the usual one, which rests on the sound waves.", "The dispersion's lines are in the reciprocal axes of the conventional cell, and run from Γ up to the wave that doubles the primitive cell. A point with * is interpolated, which is least sure for the lowest branches, and can make a real mode imaginary. At ζ = 0 the longitudinal modes have their shift for that direction. On a superlattice under 10 Å across, a low mode with * can be off by half or more, as one was in our test of HfVGe.", "Wavevectors q are in the reciprocal axes of the conventional cell. After ≡ comes the shortest equivalent one.", "The vibrations are calculated without spin–orbit coupling, which can shift them with such heavy atoms.", "The remaining notes are on the crystal's structure and ground state.", "Without spin–orbit coupling, the gap in r²SCAN+rVV10 of a compound of Pb, Bi or Po can be far wider than the real one, as it is in PbTe and Bi₂Te₃.", "With spin–orbit coupling a gap in r²SCAN+rVV10 is usually too narrow, so it needn't be nearer the real one than the gap without."], "values": {"has_imaginary_modes": false, "highest_frequency_cm-1": 265, "optical_frequencies_at_gamma_cm-1": [50, 55, 57, 64, 71, 74, 79, 87, 95, 96, 97, 108, 108, 109, 110, 113, 119, 125, 131, 135, 138, 164, 195, 233, 238, 244, 245], "highest_longitudinal_frequency_at_gamma_cm-1": 257, "frequencies_at_zone_boundary_cm-1": {"q = (1, 0, 1/2) ≡ (0, 1, 1/2)": [18, 18, 50, 50, 59, 59, 71, 71, 73, 73, 89, 89, 99, 99, 100, 100, 113, 113, 119, 119, 127, 127, 138, 138, 185, 185, 241, 241, 244, 244], "q = (0, 0, 1/2)": [21, 21, 43, 43, 43, 43, 76, 76, 81, 81, 90, 90, 95, 95, 106, 106, 110, 110, 122, 122, 128, 128, 133, 133, 187, 187, 242, 242, 244, 244], "q = (1, 0, 0) ≡ (0, 1, 0)": [26, 40, 41, 46, 53, 57, 63, 64, 65, 79, 84, 91, 93, 98, 106, 108, 111, 114, 119, 121, 132, 135, 139, 140, 166, 191, 238, 240, 244, 244], "q = (1/2, 1/2, 1/2)": [26, 26, 56, 56, 69, 69, 79, 79, 82, 82, 91, 91, 97, 97, 103, 103, 111, 111, 118, 118, 126, 126, 137, 137, 181, 181, 226, 226, 262, 262], "q = (1/2, 1/2, 0)": [44, 45, 49, 60, 65, 70, 74, 76, 82, 85, 90, 93, 94, 101, 103, 106, 109, 112, 117, 119, 121, 124, 126, 147, 173, 184, 219, 230, 256, 265]}, "dispersion_cm-1": {"(ζ, 0, 0)": {"ζ = 0": [0, 0, 0, 50, 55, 57, 64, 71, 74, 79, 87, 96, 97, 98, 107, 108, 109, 110, 113, 119, 125, 131, 138, 157, 164, 195, 233, 238, 245, 257], "ζ = 1/2*": [44, 46, 49, 57, 67, 71, 73, 76, 82, 84, 90, 94, 95, 100, 104, 107, 109, 112, 117, 117, 122, 124, 127, 147, 173, 184, 219, 230, 256, 265], "ζ = 1": [26, 40, 41, 46, 53, 57, 63, 64, 65, 79, 84, 91, 93, 98, 106, 108, 111, 114, 119, 121, 132, 135, 139, 140, 166, 191, 238, 240, 244, 244]}, "(0, ζ, 0)": {"ζ = 0": [0, 0, 0, 50, 55, 57, 64, 71, 74, 79, 87, 95, 96, 97, 107, 108, 109, 110, 119, 125, 131, 135, 136, 144, 164, 196, 238, 239, 244, 245], "ζ = 1/2*": [16, 22, 31, 47, 56, 59, 64, 66, 69, 78, 89, 90, 95, 96, 107, 107, 110, 112, 119, 123, 132, 135, 137, 142, 165, 193, 238, 240, 244, 245], "ζ = 1": [26, 40, 41, 46, 53, 57, 63, 64, 65, 79, 84, 91, 93, 98, 106, 108, 111, 114, 119, 121, 132, 135, 139, 140, 166, 191, 238, 240, 244, 244]}, "(0, 0, ζ)": {"ζ = 0": [0, 0, 0, 50, 55, 57, 65, 74, 75, 79, 87, 95, 96, 98, 108, 109, 110, 111, 113, 120, 131, 132, 135, 138, 178, 195, 233, 241, 244, 245], "ζ = 1/4*": [16, 21, 24, 42, 51, 54, 63, 76, 83, 83, 86, 93, 95, 98, 100, 109, 110, 113, 120, 121, 126, 132, 133, 135, 181, 193, 237, 242, 244, 245], "ζ = 1/2": [21, 21, 43, 43, 43, 43, 76, 76, 81, 81, 90, 90, 95, 95, 106, 106, 110, 110, 122, 122, 128, 128, 133, 133, 187, 187, 242, 242, 244, 244]}}, "density_of_states": {"bin_width_cm-1": 20, "percent_of_modes": [1, 5, 9, 13, 17, 21, 11, 2, 3, 4, 0, 6, 6, 1]}, "mean_frequency_cm-1": 116, "mean_frequency_by_element_cm-1": {"Sr": 102, "Mg": 209, "Bi": 70, "Sb": 101}, "debye_temperature_of_the_mean_frequency_K": 223, "widest_gap_cm-1": 23, "branch_groups": [{"branches": 24, "range_cm-1": [0, 157], "kinetic_energy_percent": {"Sr": 48, "Bi": 24, "Sb": 24}}, {"branches": 2, "range_cm-1": [164, 196], "kinetic_energy_percent": {"Mg": 77, "Sr": 12, "Sb": 10}}, {"branches": 4, "range_cm-1": [219, 265], "kinetic_energy_percent": {"Mg": 92}}], "zero_point_energy_meV_per_atom": 21.7, "vibrational_free_energy_meV_per_atom": {"50 K": 20, "100 K": 13, "200 K": -15, "298 K": -54, "600 K": -220, "1000 K": -499}, "vibrational_entropy_J_per_K_mol_atoms": {"50 K": 7.8, "100 K": 18.9, "200 K": 33.9, "298 K": 43.4, "600 K": 60.5, "1000 K": 73.2}, "isochoric_heat_capacity_J_per_K_mol_atoms": {"50 K": 12.2, "100 K": 19.5, "200 K": 23.2, "298 K": 24.1, "600 K": 24.7, "1000 K": 24.9}, "isochoric_specific_heat_at_298_K_J_per_g_K": 0.228, "mean_on_site_force_constant_N_per_m": {"Sr": 59, "Mg": 66, "Bi": 77, "Sb": 81}, "rms_displacement_along_one_axis_at_298_K_Å": {"Sr": 0.13, "Mg": 0.121, "Bi": 0.128, "Sb": 0.103}, "rms_displacement_along_one_axis_at_0_K_Å": {"Sr": 0.048, "Mg": 0.062, "Bi": 0.039, "Sb": 0.04}, "rms_displacement_by_axis_at_298_K_Å": {"Sr": {"a": 0.111, "b": 0.127, "c": 0.15}, "Mg": {"a": 0.106, "b": 0.122, "c": 0.134}, "Bi": {"a": 0.095, "b": 0.108, "c": 0.168}, "Sb": {"a": 0.094, "b": 0.111, "c": 0.105}}}, "structure": {"cell": {"a": 4.822, "b": 18.128, "c": 7.845}, "sites": [["Sr", "4a", 0, 0.0262, 0], ["Sr", "4a", 0, 0.1993, 0.3149], ["Mg", "4a", 0, 0.4051, 0.1557], ["Bi", "4a", 0, 0.173, 0.7501], ["Sb", "4a", 0, 0.4371, 0.7875]], "relaxed_in": "r²SCAN+rVV10", "starting_structure": "a calculated one from the Open Quantum Materials Database"}, "ground_state": {"method": "r²SCAN+rVV10", "program": "dft", "energy_above_hull_meV_per_atom": 0, "magnetic_order": "none"}, "notes_on_the_results": {"notes": ["The zone's boundary is listed only where a wave doubles the cell. The softest mode there has 52% of its kinetic energy on Bi and 38% on Sr, and moves the atoms mostly along c. Sr moves furthest."]}, "run_times": {"this_property": ["r²SCAN+rVV10 single point (10 atoms, 80 k-points): 21 s on 4 vCPUs (AMD EPYC).", "r²SCAN+rVV10 single point, 80 runs: from 10 s (10 atoms, 80 k-points) to 36 s (20 atoms, 40 k-points) on 16 vCPUs, summing to 28 min.", "r²SCAN DFPT permittivity and Born charges with their ground state (10 atoms, 80 k-points, 270-point k-mesh for the density and further k-points of its own for the field's response): 85 s on 16 vCPUs (AMD EPYC).", "phonopy, phonon spectrum and thermal properties from given force constants (10 atoms): 3 s on 4 vCPUs (AMD EPYC).", "phonopy, phonon density of states from given force constants (10 atoms): 2 s on 4 vCPUs (AMD EPYC).", "phonopy, phonon dispersion from given force constants (10 atoms): 1 s on 4 vCPUs (AMD EPYC).", "Together these used 7.9 vCPU-hours."]}}